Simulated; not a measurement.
{"formula": "FeWO4", "space_group": "P2/c", "property": "the band gap in the modified Becke–Johnson potential, a semilocal stand-in for a hybrid", "method": {"name": "the mBJ potential, starting from the crystal as relaxed in r²SCAN+U (U = 2.5 eV on Fe and 3 eV on W)", "program": "VASP 6.6.1", "run_in": "mBJ", "in_general": "Tran and Blaha's potential (2009) is made for gaps. It is self-consistent on the ground state's structure and magnetic order, without spin–orbit coupling. In our tests against measured gaps, it erred by 0.2 eV without bias for 29 common s–p semiconductors, where r²SCAN was 0.55 too low. mBJ averaged 0.7 too low for wide-gap insulators, 0.4 for empty d shells and 1.3 for copper(I). Open d shells can be far off. VASP gives the potential and its levels, and our own scripts find the band edges.", "caveats": ["The authors of mBJ fitted its two parameters to the measured band gaps of 23 solids, and this crystal may have been among them."]}, "structure": {"cell": {"a": 4.763, "b": 5.686, "c": 4.995, "beta": 90.16}, "sites": [["Fe", "2e", 0, 0.1719, 0.25], ["W", "2f", 0.5, 0.68, 0.25], ["O", "4g", 0.2456, 0.1247, 0.6069], ["O", "4g", 0.2888, 0.3911, 0.0652]], "relaxed_in": "r²SCAN+U (U = 2.5 eV on Fe and 3 eV on W)", "starting_structure": "a measured one from the Crystallography Open Database"}, "values": {"band_gap_in_mBJ_in_eV": 1.75, "excess_of_the_least_direct_gap_over_the_band_gap_in_mBJ_in_eV": 0.02}, "notes_on_the_results": {"notes": ["Band gap in mBJ, by VASP, on the structure and in the magnetic order that r²SCAN+U gave: 1.75 eV, indirect. The least direct gap is 1.77 eV. That is in the zone of the magnetic cell, which is twice as large as the crystal's primitive cell and folds its bands. It has no U, but was started by a run in r²SCAN with one, in the ground state's filling of the d orbitals, and kept that filling.", "The potential's strength c, which follows from the cell's mean of |∇ρ|/ρ, is 1.44. Becke and Johnson's own potential has c = 1.", "Band gap in r²SCAN+U itself, by our DFT code in the ground state: 1.82 eV, indirect.", "Moments within atomic spheres in mBJ: Fe 3.50 μB (r²SCAN+U has 3.45)."]}, "run_times": {"this_calculation": ["VASP, mBJ ground state and band-edge search, including its r²SCAN+U start, with its SCF unconverged (24 atoms, 36 k-points, spin-polarised): 27 min on 16 vCPUs (AMD EPYC).", "VASP, mBJ ground state and band-edge search, including its r²SCAN+U start (24 atoms, 36 k-points, spin-polarised): 34 min on 16 vCPUs (AMD EPYC).", "Together these used 16 vCPU-hours."]}}